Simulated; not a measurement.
{"formula": "Mg4Pd4Pt5", "space_group": "I4/m", "property": "optical response and colour of a metal", "method": {"name": "r²SCAN", "program": "dft", "known_error": "In our tests on 21 metals, its reflectance near 633 nm missed the measured one by 4 percentage points in the median, but by 19 to 28 in copper, TiN and AuAl₂, and in an earlier test by 38 in VN."}, "notes": ["The spectrum is that of independent particles, without local fields or spin–orbit coupling. The free electrons' damping isn't calculated, but taken as 0.1 eV. The transitions between bands are smeared by 0.1 eV, and their lifetimes, which would smooth peaks and dips, are left out.", "A reflectance is a flat surface's at normal incidence, and the colour is that of its mirror reflection in daylight. They and ε are means over polarisations. The film is free-standing and has that mean ε, and the sunlight is AM1.5G. The sphere is far smaller than the wavelength, and a value for a range is a mean over photon energy.", "The lowest plasmon is taken as the first energy at which ε₁ rises through zero with an ε₂ under 2, or under 5 if that zero is sharp."], "values": {"unscreened_plasma_energy_of_free_electrons_eV": 3.88, "least_unscreened_plasma_energy_over_polarisations_eV": 3.75, "polarisation_of_plasmon_and_onset": "none, as they are those of the mean ε", "lowest_plasmon_eV": null, "interband_onset_eV": null, "reflectance_percent": {"450 nm": 59, "550 nm": 65, "633 nm": 66, "650 nm": 66}, "permittivity_at_633_nm": {"ε1": -10, "ε2": 23}, "interband_ε2": {"0.5 eV": 79, "0.75 eV": 61, "1 eV": 51, "1.25 eV": 41, "1.5 eV": 33, "2 eV": 22, "3 eV": 10, "5 eV": 5.4}, "plasmonic_quality_−ε1/ε2_at_633_nm": 0.45, "colour_CIELAB": {"L*": 84, "a*": 0, "b*": 4, "C*": 4}, "sunlight_absorbed_by_an_opaque_piece_percent": 34, "daylight_through_a_10_nm_film_percent": 22, "width_of_hyperbolic_range_eV": 0.0, "absorption_of_a_small_sphere_in_water_um2_per_um3": {"400 to 700 nm": 17, "700 to 1350 nm": 3.8}, "mean_interband_ε2_from_800_to_2500_nm": 51}, "structure": {"cell": {"a": 10.055, "c": 3.941}, "sites": [["Mg", "8h", 0.1407, 0.2284, 0], ["Pd", "8h", 0.0836, 0.6127, 0], ["Pt", "2a", 0, 0, 0], ["Pt", "8h", 0.3058, 0.452, 0]], "relaxed_in": "r²SCAN", "starting_structure": "a calculated one from the Alexandria database"}, "ground_state": {"method": "r²SCAN", "program": "dft", "energy_above_hull_meV_per_atom": 25, "magnetic_order": "none"}, "notes_on_the_results": {"notes": ["The free electrons' plasma energy is 3.88 eV (3.9 across c and 3.8 along c). The mean ε₁ first rises through zero at 7.80 eV, but with an ε₂ of 3.0 that is too damped to count as a plasmon. With such a loss a zero counts only if its width is under a fifth of its energy, and this one's width is 6.13 eV. The mean ε has no plasmon up to 24 eV.", "The mean ε₂ of the transitions between bands is already over 1 at 0.3 eV, the lowest energy that is looked at, so no onset is given.", "At 633 nm, depending on the polarisation, it reflects 64% across c and 69% along c, a contrast of 6 points by the unrounded values.", "The absorption of a small sphere of it in water has no strong, clear peak between 0.5 and 5 eV, but rises to 86 μm² per μm³ by 5 eV. The sphere's plasmon needs ε₁ near −3.5 and a small ε₂.", "From 7.73 eV to 8 eV, the highest that is looked at, ε₁ is negative for one polarisation and positive for another. But to count as hyperbolic it has to be larger in size than ε₂ in both, and no such range is 0.05 eV wide. Within that stretch it comes nearest at 7.84 eV, where ε is 0.12 + 3.0i across c and −0.12 + 3.0i along c."]}, "run_times": {"this_property": ["r²SCAN single point with independent-particle optics (13 atoms, 324 k-points, 162-point k-mesh for the optics, 208 bands, k·p interpolation between the k-points): 2.8 min on 4 vCPUs (AMD EPYC)."]}}